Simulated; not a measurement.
{"formula": "NaCrO2", "space_group": "R-3m", "property": "relaxed structure and formation energy", "method": {"name": "r²SCAN+U (U = 1 eV on Cr)", "program": "dft", "known_error": "On oxides and halides with a U in our tests, it missed measured formation enthalpies by 0.03 eV per atom and volumes by 1% on average. Its competing phases and elements may have used any of our builds. Put on one zero, their energies agreed within 0.13 meV per atom in nine of ten, but about one magnetic run in fifty ended in another state."}, "notes": ["A learned potential took the relaxation's first steps, and DFT finished it. No distortion of lower symmetry was looked for, except any that an order of spins or orbitals brings, so the crystal may be unstable against one.", "The hull is built from a list of measured and predicted phases of these elements, in the same method. Most of those were relaxed by a learned potential and then loosely by DFT, which in a few left the potential's cell as it was.", "The energies of the metals with a U, and of O₂, F₂ and Cl₂, each have a shift that is fitted to measured formation enthalpies.", "The formation energy is relative to bcc Na, Cr's fitted energy and O₂'s fitted energy.", "Its gap is called direct or indirect in the zone of the magnetic cell, which is 4 times as large as the crystal's primitive cell and folds its bands.", "In our tests on oxides, the gap in r²SCAN with a U missed measured ones by 0.5 eV on average, and was about as often too wide as too narrow.", "r²SCAN+U can choose the wrong magnetic order, or give one to a crystal that really has none."], "caution": "Some of these results are doubtful; see the notes after them.", "structure": {"cell": {"a": 2.977, "c": 15.889}, "sites": [["Na", "3a", 0, 0, 0], ["Cr", "3b", 0, 0, 0.5], ["O", "6c", 0, 0, 0.233]], "relaxed_in": "r²SCAN+U (U = 1 eV on Cr)", "before_relaxation": {"source": "a calculated one from the Materials Project", "space_group": "R-3m", "cell": {"a": 2.991, "c": 15.762}, "sites": [["Na", "3a", 0, 0, 0], ["Cr", "3b", 0, 0, 0.5], ["O", "6c", 0, 0, 0.2328]]}}, "values": {"formation_energy_eV_per_atom": -2.273, "energy_above_hull_meV_per_atom": 0, "band_gap_eV": 3.35, "gap_is_direct": false, "least_direct_gap_eV": 3.37, "density_g_per_cm3": 4.37, "volume_Å3_per_atom": 10.16, "magnetic_order": "antiferromagnetic", "kind_of_order_is_decided_in_this_method": true, "net_moment_μB_per_formula_unit": 0.0, "dimensions_of_bonding": 3, "is_polar": false, "nearest_neighbours_Å": {"Cr–O": 2.02, "Na–O": 2.34}, "neighbours": {"Na": "6 O at 2.34 Å [NaO₆ octahedron, angles 79 to 101°]", "Cr": "6 O at 2.02 Å [CrO₆ octahedron, angles 85 to 95°]", "O": "3 Cr at 2.02 Å and 3 Na at 2.34 Å"}, "shortest_distances_of_other_pairs_Å": {"Na–Na": 2.98, "Cr–Cr": 2.98, "Na–Cr": 3.16}, "lowest_mixture_of_other_formulas": [{"formula": "Na7Cr5O12", "space_group": "P-1", "share_of_atoms": 0.857, "formation_energy_eV_per_atom": -2.132, "structure_is_by_analogy": true}, {"formula": "Cr2O3", "space_group": "R-3c", "share_of_atoms": 0.119, "formation_energy_eV_per_atom": -2.375, "structure_is_from": "the Materials Project"}, {"formula": "Cr", "share_of_atoms": 0.024}], "energy_above_that_mixture_meV_per_atom": -162}, "measured": ["The measured enthalpy of formation is −2.271 eV per atom, at room temperature, taken here to be of the form with space group R-3m (quoted by Friedrich et al., arXiv:1811.08952, 2018).", "The measured magnetic order is antiferromagnetic, in a 120° spiral, by neutron diffraction, on a powder (quoted by Seki et al., arXiv:0801.3757, 2008).", "The measured Weiss temperature is about −290 K, from the magnetic susceptibility (quoted by Olariu et al., arXiv:cond-mat/0604483, 2006).", "The measured linear thermal expansion is 15.2 × 10⁻⁶/K, along c, at 300 K, by synchrotron x-ray diffraction, on a powder (Kobayashi et al., Scientific Reports, 2018).", "The measured linear thermal expansion is 7.3 × 10⁻⁶/K, in the basal plane, at 300 K, by synchrotron x-ray diffraction, on a powder (Kobayashi et al., Scientific Reports, 2018).", "The measured voltage against the metal of its Na atoms is about 3 V, in cycling about half of the sodium (quoted by Ahangari et al., Micromachines, 2025).", "A measured enthalpy of formation is usually for about 298 K, and from the elements in their standard states. It includes zero-point motion and the heat that the compound and its elements take up from 0 K, which a calculated formation energy leaves out.", "A real order can be non-collinear, or repeat over a longer distance than any of the few arrangements that are calculated.", "Measured: formation enthalpy -876.5 kJ/mol, or -2.271 eV/atom (hexagonal, 298 K).", "Measured: formation enthalpy -876.5 kJ/mol (298 K, Kubaschewski's thermochemical tables).", "Measured: formation enthalpy -876.5 kJ/mol (hexagonal, 298 K)."], "notes_on_the_results": {"notes": ["Through its 6 O, Na shares edges with 6 Na and 6 Cr, and corners with 6 Cr. Through its 6 O, Cr shares edges with 6 Na and 6 Cr, and corners with 6 Na.", "Another structure of this formula, one built by analogy with a form of KCrO₂, in space group P6_3/mmc, lies 15 meV per atom above the crystal.", "The relaxed crystal is itself among the listed phases, one from the Materials Project, and the Materials Project or the COD lists a sample in its space group.", "The lowest calculated mixture of competing phases rests on the fitted energy of Cr, with which that metal's compounds are usually off by 0.1 eV for each of its atoms, and seldom by over 0.3. Alloys and other metal-rich compounds of Cr are left out in r²SCAN+U, and one of them might lower the mixture.", "A non-collinear magnetic order, of which none was calculated, is likely to be lower.", "In its magnetic order, a distortion strains the crystal by up to 0.3% and shifts atoms by up to 0.01 Å, which is averaged out in the structure that is given.", "Occupations of the d shells' natural orbitals, out of 1 for each spin, with U = 1 eV on Cr: Cr, majority 0.99 × 2, 0.98, 0.31 × 2 and minority 0.24 × 2, 0.09 × 3."]}, "run_times": {"relaxation_and_ground_state": ["r²SCAN+U single point, 15 runs: from 4 s (4 atoms, 256 k-points, spin-polarised) to 44 s (8 atoms, 800 k-points, spin-polarised) on 4 vCPUs, summing to 2.5 min.", "r²SCAN+U single point (16 atoms, 400 k-points, spin-polarised): 3 s on one H100 GPU.", "r²SCAN+U relaxation, 3 runs (spin-polarised, 6 steps): from 11 s (8 atoms, 135 k-points) to 21 s (4 atoms, 256 k-points) on 4 vCPUs, summing to 47 s.", "r²SCAN+U single point with band energies, 3 runs (16 atoms, 400 k-points, spin-polarised): from 38 s (bands at 28 k-points) to 61 s (bands at 20 k-points) on 4 vCPUs, summing to 2.5 min.", "Together these used 23 vCPU-minutes and 3 s of an H100."]}}